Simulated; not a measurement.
{"formula": "LaYPdPt", "space_group": "Amm2", "property": "electric field gradients and quadrupole couplings", "method": {"name": "r²SCAN", "program": "our DFT code", "known_error": "These runs use's own PAW data, which differ from the ground state's."}, "notes": ["The gradients are for atoms at rest. Vzz is the tensor's principal value of largest size. A coupling is the size of eQVzz/h, for the isotope's tabulated quadrupole moment Q (Stone, IAEA, INDC(NDS)-0833, 2021).", "Spin–orbit coupling is left out, which can move the gradients at and beside Pt. In our tests it moved some heavy elements' by next to nothing, and Bi's in Bi₂Se₃ by over half.", "We haven't compared a gradient at Pt with measurement, so the known error doesn't cover it."], "caution": "Some of these results are doubtful; see the notes after them.", "values": {"sites": {"La": {"Vzz_1e21_V_per_m2": 4.53, "asymmetry": 0.02, "isotope": "139La", "quadrupole_coupling_size_MHz": 22.6, "highest_NQR_line_MHz": 4.84}, "Y": {"Vzz_1e21_V_per_m2": 3.48, "asymmetry": 0.01}, "Pd": {"Vzz_1e21_V_per_m2": 7.59, "asymmetry": 0.4, "isotope": "105Pd", "quadrupole_coupling_size_MHz": 121, "highest_NQR_line_MHz": 35.3}, "Pt": {"Vzz_1e21_V_per_m2": -22.7, "asymmetry": 0.41, "Vzz_axis": "along a"}}}, "structure": {"cell": {"a": 4.568, "b": 3.842, "c": 10.829}, "sites": [["La", "2a", 0, 0, 0], ["Y", "2b", 0.5, 0, 0.2724], ["Pd", "2b", 0.5, 0, 0.5529], ["Pt", "2a", 0, 0, 0.7273]], "relaxed_in": "r²SCAN", "starting_structure": "a calculated one from the Alexandria database"}, "ground_state": {"method": "r²SCAN", "program": "our DFT code", "energy_above_hull_meV_per_atom": 20, "magnetic_order": "none"}, "notes_on_the_results": {"notes": ["By Löwdin's projections in our DFT code, Pt's d orbitals hold 9.05 electrons, and dxy + dx²−y² − (dxz + dyz)/2 − dz² is +0.01, with z along the axis of Vzz. These counts move charge from anions to cations, so they compare only between sites with like neighbours, and to about 0.03 electron. A positive imbalance makes Vzz more positive, but uneven p orbitals, which aren't counted, often outweigh it.", "The gradient at Pd and Pt is what is left of large parts that cancel. In our repeats of gradients over 0.3 × 10²¹ V/m² that passed our other checks, our DFT code's and VASP's sizes differed by over a quarter at 3 of 36 sites of Pd.", "At La, Y and Pd, a coarser mesh of k-points may change the gradient by up to a quarter, or by 0.04 × 10²¹ V/m² where it is small."]}, "run_times": {"this_property": ["Our DFT code, r²SCAN single point with electric field gradients (4 atoms, 10,584 k-points): 92 s on 16 vCPUs (Intel Xeon).", "Our DFT code, r²SCAN single point with electric field gradients on a coarser k-mesh as a check (4 atoms, 4,224 k-points): 2.3 min on 4 vCPUs (Intel Xeon).", "Our DFT code, r²SCAN single point (4 atoms, 2,160 k-points): 60 s on 4 vCPUs (AMD EPYC).", "Together these used 38 vCPU-minutes."]}}